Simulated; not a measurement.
{"formula": "AlP", "space_group": "F-43m", "property": "the optical frequencies, with the atoms that move in each", "method": {"name": "lattice dynamics at Γ, starting from the crystal as relaxed in rVV10", "program": "VASP 6.6.1", "run_in": "rVV10", "as_run": ["VASP calculated the vibrations at Γ from displacements in rVV10, for the relaxed crystal."], "in_general": "The harmonic frequencies at the zone centre of the primitive cell are calculated in the ground state's own method and magnetic order, for a metal or an insulator. They leave out the longitudinal shift, anharmonicity and the rest of the zone, so they can't show that a crystal is stable. Against 15 or more crystals' measurements, r²SCAN's and HSE06's highest frequency was typically 2 or 3% off, more if soft. Our DFT code gives the force constants, or VASP the forces on displaced atoms, from which our own scripts take them. The scripts impose the crystal's symmetry and the acoustic sum rule, and find the modes."}, "notes": ["VASP calculated the vibrations at Γ from displacements in rVV10, for the relaxed crystal."], "values": {"lowest_optical_vibration_at_Γ_in_cm⁻¹": 423, "highest_vibration_at_Γ_without_the_longitudinal_shift_in_cm⁻¹": 423}, "structure": {"cell": {"a": 5.52}, "sites": [["Al", "4a", 0, 0, 0], ["P", "4c", 0.25, 0.25, 0.25]], "relaxed_in": "rVV10", "starting_structure": "a measured one from the Crystallography Open Database"}, "notes_on_the_results": {"notes": ["Optical vibrations at Γ in cm⁻¹: 423 (×3). Its kinetic energy is 53% Al and 47% P. In a polar crystal these are the transverse frequencies.", "Each element's frequency in cm⁻¹, if one of its atoms moved in every primitive cell, all in step, with the other atoms held, as a root mean square over sites and directions: Al 309 and P 289. That leaves out the forces between an atom and its own copies, the nearest 3.9 Å away, so an atom that moved alone could be far faster. The root mean square of all the frequencies at Γ, with the three acoustic ones as zero, is 299 cm⁻¹."]}, "run_times": {"this_calculation": ["VASP, rVV10 forces in one displaced cell for Γ phonons, 2 runs (2 atoms, 7×7×7 k-mesh): 19 to 22 s each on 16 vCPUs (AMD EPYC)."]}}